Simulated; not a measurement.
{"formula": "UHSI", "space_group": "R3m", "property": "magnetic ordering temperature, exchange couplings and magnons", "method": {"name": "r²SCAN linear response, with a classical Monte Carlo", "program": "The DFT code and UppASD 6.0.2", "known_error": "Our tests had too few crystals with such spins to give its error."}, "notes": ["The spins are turned slightly, with all the electrons free to relax, and the energy is mapped on E = −Σ J e·e over pairs of unit vectors, so a positive J favours parallel spins.", "The response is on a k-mesh of 72 points, with 172 empty bands and a smearing of 0.05 eV.", "The Curie–Weiss temperature is much rougher than an ordering temperature, and can have the wrong sign where couplings compete.", "With the same couplings, quantum spins S would have mean-field and Curie–Weiss temperatures (S + 1)/S times as large as these classical ones.", "The remaining notes are on the crystal's structure and ground state.", "A partly filled 5f shell has several states in r²SCAN, and a calculation can end in one that is up to 0.1 eV per atom above the lowest, with another gap and another ranking of the magnetic orders.", "The ground state's moments on uranium are the spins alone, without the orbital moments that spin–orbit coupling brings. The real moments on uranium, and their order, may be quite different, or they may vanish.", "r²SCAN puts the filled 5f levels of uranium too high and the empty ones too low, so the real gap may be much wider than r²SCAN's.", "The ground state's two gaps alone don't show whether spin–orbit coupling has inverted the bands.", "With spin–orbit coupling a gap in r²SCAN+rVV10 is usually too narrow, unless the bands are inverted, so it needn't be nearer the real one than the gap without.", "r²SCAN+rVV10 can choose the wrong magnetic order, or give one to a crystal that really has none."], "caution": "Some of these results are doubtful; see the notes after them.", "structure": {"cell": {"a": 3.914, "c": 20.967}, "sites": [["U", "3a", 0, 0, 0], ["H", "3a", 0, 0, 0.3422], ["S", "3a", 0, 0, 0.5947], ["I", "3a", 0, 0, 0.7741]], "relaxed_in": "r²SCAN+rVV10", "starting_structure": "a calculated one from the Alexandria database"}, "values": {"curie_temperature_K": null}, "ground_state": {"method": "r²SCAN+rVV10", "program": "dft", "energy_above_hull_meV_per_atom": 76, "magnetic_order": "ferromagnetic"}, "notes_on_the_results": {"notes": ["Because of the f moments of U, none of the figures below is given as a value.", "In this calculation it is an insulator. Its spins are U 2.00 μB, with what they induce around them. Spin–orbit coupling is left out, and the functional describes the f moments of U badly, so what follows may be far from the truth.", "The chief couplings in meV, each with the first atom's number of such neighbours: U–U +8.1 (4 at 3.91 Å), +0.8 (2 at 3.91 Å), −0.10 (2 at 6.78 Å), +0.04 (4 at 6.78 Å), +0.07 (2 at 7.35 Å), +0.01 (4 at 7.35 Å).", "All of one atom's couplings add up to: U +34.3 meV. The model fades them out between 7 and 14 Å, and each sum is of the faded ones, though the chief couplings are given whole. Pairs that the crystal's symmetry relates have different couplings in this order, which no Heisenberg model on a rigid lattice would give. One cause may be that the order strains the cell, so that the pairs' lengths differ from those listed by up to 0.02 Å. The couplings are therefore averaged for all but the magnons, and then add up to: U +34.3 meV.", "In the model this order is stable against every small turn, so no spiral, canting or other order lies lower.", "In a classical Monte Carlo (UppASD) it orders at 75 K, against 133 K in mean field. In one direction its order has next to no stiffness, since its layers or chains are hardly coupled or since couplings cancel, and a lone layer or chain of such spins never quite orders. So the Monte Carlo's figure is only an estimate: the temperature at which the order spreads across the finite sample that was simulated, or across one of its layers. Whether and where the real crystal orders would depend on its anisotropy and on quantum fluctuations, which are left out. The Curie–Weiss temperature is +133 K for these classical spins.", "Magnons, by UppASD's linear spin-wave theory without anisotropy: their band is 66 meV wide, and the stiffness D of ħω = Dq² is 47 meV Å², the geometric mean of three principal values that run from 7.4 to 180. That is an exchange stiffness A of 0.41 pJ/m.", "The remaining notes are on the crystal's structure and ground state.", "A distortion to a lower symmetry strains the crystal by up to 0.4% and shifts atoms by up to 0.02 Å, which is averaged out in the structure that is given."]}, "run_times": {"this_property": ["r²SCAN single point (16 atoms, 40 k-points, spin-polarised, light settings): 45 s on 4 vCPUs (Intel Xeon).", "r²SCAN single point with exchange couplings (16 atoms, 72 k-points, spin-polarised): 17 min on 16 vCPUs (Intel Xeon).", "UppASD, classical Heisenberg Monte Carlo temperature scan with the model's ground state and spin waves (4 spins and 228 couplings per cell, supercells of some thousands of spins): 22 s on 16 vCPUs (AMD EPYC).", "Together these used 4.8 vCPU-hours."]}}